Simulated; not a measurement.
{"formula": "RhPd3Zn4", "space_group": "Pmmm", "property": "relaxed structure and formation energy", "method": {"name": "r²SCAN", "program": "dft", "known_error": "On alloys and other crystals with few anions or none in our tests, it missed measured formation enthalpies by 0.05 eV per atom and volumes by 1.5% on average. Its competing phases and elements may have used any of our builds. Put on one zero, their energies agreed within 0.13 meV per atom in nine of ten, but about one magnetic run in fifty ended in another state."}, "notes": ["A learned potential took the relaxation's first steps, and DFT finished it. No distortion of lower symmetry was looked for, except any that an order of spins or orbitals brings, so the crystal may be unstable against one.", "The hull is built from a list of measured and predicted phases of these elements, in the same method. Most of those were relaxed by a learned potential and then loosely by DFT, which in a few left the potential's cell as it was.", "In our tests the cohesive energies of 22 transition metals missed by 0.4 eV per atom on average, and a compound carries its elements' errors in proportion.", "The states at the Fermi level are averaged over about 0.1 eV.", "A label such as Pd1 counts that element's sites, in the structure's order.", "The formation energy is relative to fcc Rh, fcc Pd (ferromagnetic in r²SCAN, unlike the real metal; the moments lower that metal by about 10 meV per Pd atom) and hcp Zn.", "Our list of phases has no other structure of this formula, so none was compared."], "values": {"formation_energy_eV_per_atom": -0.586, "energy_above_hull_meV_per_atom": 0, "cohesive_energy_eV_per_atom": 3.54, "band_gap_eV": 0.0, "states_at_fermi_level_per_eV_per_atom": 0.17, "unenhanced_sommerfeld_coefficient_mJ_per_K2_per_mol_of_atoms": 0.4, "density_g_per_cm3": 10.35, "volume_Å3_per_atom": 13.72, "magnetic_order": "none", "dimensions_of_bonding": 3, "is_polar": false, "nearest_neighbours_Å": {"Rh–Zn": 2.58, "Pd–Zn": 2.6}, "neighbours": {"Rh": "8 Zn (4 at 2.58 and 4 at 2.61 Å), 4 Pd at 3.00 Å and 2 Rh at 3.08 Å", "Pd1": "8 Zn (4 at 2.61 and 4 at 2.65 Å) and 6 Pd (4 at 2.97 and 2 at 3.08 Å)", "Pd2": "8 Zn (2 at 2.60, 4 at 2.61 and 2 at 2.63 Å), 2 Pd at 2.97 Å and 2 Rh at 3.00 Å", "Zn1": "4 Rh at 2.61 Å, 4 Pd at 2.63 Å and 6 Zn (4 at 2.95 and 2 at 3.08 Å)", "Zn2": "8 Pd (4 at 2.60 and 4 at 2.61 Å) and 6 Zn (4 at 3.02 and 2 at 3.08 Å)", "Zn3": "2 Rh at 2.58 Å, 6 Pd (4 at 2.61 and 2 at 2.65 Å) and 6 Zn (2 at 2.95, 2 at 3.02 and 2 at 3.08 Å)"}, "lowest_mixture_of_other_formulas": [{"formula": "RhPd2Zn3", "space_group": "P4/mmm", "share_of_atoms": 0.75, "formation_energy_eV_per_atom": -0.578, "structure_is_from": "Alexandria"}, {"formula": "PdZn", "space_group": "P4/mmm", "share_of_atoms": 0.25, "formation_energy_eV_per_atom": -0.596, "structure_is_from": "the Materials Project"}], "energy_above_that_mixture_meV_per_atom": -4}, "structure": {"cell": {"a": 3.08, "b": 4.219, "c": 8.443}, "sites": [["Rh", "1a", 0, 0, 0], ["Pd", "1c", 0, 0, 0.5], ["Pd", "2r", 0, 0.5, 0.2523], ["Zn", "1f", 0.5, 0.5, 0], ["Zn", "1h", 0.5, 0.5, 0.5], ["Zn", "2s", 0.5, 0, 0.2446]], "relaxed_in": "r²SCAN", "before_relaxation": {"source": "a calculated one from the Alexandria database", "space_group": "Pmmm", "cell": {"a": 3.147, "b": 4.255, "c": 8.497}, "sites": [["Rh", "1a", 0, 0, 0], ["Pd", "1c", 0, 0, 0.5], ["Pd", "2r", 0, 0.5, 0.2518], ["Zn", "1f", 0.5, 0.5, 0], ["Zn", "1h", 0.5, 0.5, 0.5], ["Zn", "2s", 0.5, 0, 0.2456]]}}, "notes_on_the_results": {"notes": ["The relaxed crystal is itself among the listed phases, one from Alexandria.", "No lower state came from starting with parallel or opposed spins."]}, "run_times": {"relaxation_and_ground_state": ["The learned potential PET-MAD, first guess at the structure, which DFT may not use (8 atoms): 10 s on 4 vCPUs (AMD EPYC).", "r²SCAN single point, 9 runs (8 atoms): from 9 s (288 k-points, light settings) to 21 s (800 k-points) on 4 vCPUs (AMD EPYC), summing to 2.0 min.", "r²SCAN single point, 4 runs (16 atoms, spin-polarised, light settings): from 12 s to 17 s (both of those: 168 k-points) on 16 vCPUs (AMD EPYC), summing to 55 s.", "r²SCAN relaxation, 2 runs (8 atoms): 9 s (378 k-points, 4 steps) and 10 s (800 k-points, 5 steps) on 16 vCPUs (AMD EPYC).", "r²SCAN single point with band energies (8 atoms, 420 k-points, bands at 342 k-points): 11 s on 16 vCPUs (AMD EPYC).", "Together these used 31 vCPU-minutes."]}}